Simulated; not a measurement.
{"formula": "NaNpH2Cl8", "space_group": "P-1", "property": "Mössbauer parameters", "of": {"nucleus": "237Np"}, "method": {"name": "r²SCAN+rVV10", "program": "dft", "known_error": "In our tests its isomer shifts missed 6 measured ones by 6 mm/s on average, of a range of 92."}, "notes": ["The parameters are for atoms at rest. They are calculated with harder PAW data than usual. Velocities are for the γ ray of 59.54 keV. The coupling is eQVzz, for the ground level's tabulated quadrupole moment Q of +3886 mb (Stone, IAEA, INDC(NDS)-0833, 2021).", "The isomer shift is against NpAl₂, from the density at the nucleus by a straight line that is fitted to the measured shifts of 6 sites. So few sites, of which only one is in a metal, make the known error itself unsure. The one of Np(VI) was missed by 16 mm/s when it was left out of the fit. We haven't compared this nucleus's calculated couplings with measured ones.", "Spin–orbit coupling is left out, which can move the gradients at and beside Np. In our tests it moved some heavy elements' by next to nothing, and Bi's in Bi₂Se₃ by over half.", "The gradients are those of the magnetic state, whose order, uneven filling of the orbitals or slight distortion can give a site a gradient or an asymmetry that the structure's symmetry forbids.", "The remaining notes are on the crystal's structure and ground state.", "The crystal's structure is within 0.1 Å of space group C2/m.", "A partly filled 5f shell has several states in r²SCAN, and a calculation can end in one that is up to 0.1 eV per atom above the lowest, with another gap and another ranking of the magnetic orders.", "The ground state's moments on neptunium are the spins alone, without the orbital moments that spin–orbit coupling brings. The real moments on neptunium, and their order, may be quite different, or they may vanish.", "r²SCAN puts the filled 5f levels of neptunium too high and the empty ones too low, so the real gap may be much wider than r²SCAN's, as it was by 1.5 to 2 eV in our tests of three dioxides.", "With spin–orbit coupling a gap in r²SCAN+rVV10 is usually too narrow, so it needn't be nearer the real one than the gap without.", "r²SCAN+rVV10 can choose the wrong magnetic order, or give one to a crystal that really has none."], "caution": "The crystal's structure or ground state is in some doubt; see the notes after the results.", "values": {"sites": {"Np": {"isomer_shift_mm_per_s": -27, "quadrupole_coupling_mm_per_s": null}}}, "structure": {"cell": {"a": 6.292, "b": 6.329, "c": 7.856, "alpha": 89.39, "beta": 89.36, "gamma": 73.65}, "sites": [["Na", "1a", 0, 0, 0], ["Np", "1b", 0, 0, 0.5], ["H", "2i", 0.2852, 0.2834, 0.1767], ["Cl", "2i", 0.2345, 0.7631, 0.2709], ["Cl", "2i", 0.2346, 0.7627, 0.729], ["Cl", "2i", 0.2462, 0.2474, 0.4913], ["Cl", "2i", 0.28, 0.2775, 0.0121]], "relaxed_in": "r²SCAN+rVV10", "starting_structure": "a calculated one from the Alexandria database"}, "ground_state": {"method": "r²SCAN+rVV10", "program": "dft", "energy_above_hull_meV_per_atom": 15, "magnetic_order": "ferromagnetic", "kind_of_order_is_decided_in_this_method": false}, "notes_on_the_results": {"notes": ["At Np the calculation gives a quadrupole coupling eQVzz of +23.68 mm/s, from Vzz = +12.1 at 53° to its shortest bond (to Cl) and η = 0.26, with Vzz in 10²¹ V/m².", "No quadrupole coupling is given as a value, since the f shell may be partly filled, and this calculation can't be relied on for which of its orbitals are filled.", "No hyperfine field is given, since at Np it usually comes mostly from the 5f electrons' orbital moment, which needs spin–orbit coupling.", "The remaining notes are on the crystal's structure and ground state.", "The crystal's relaxation moved far from the starting structure.", "The magnetic order is undecided, since the lowest states are too close to rank with confidence.", "The gap depends on the order: in r²SCAN+rVV10 and on the same k-points, another state, with opposed spins and no net moment, has a gap that is 0.07 eV wider."]}, "run_times": {"this_property": ["r²SCAN+rVV10 single point with electric field gradients (12 atoms, 144 k-points, spin-polarised, 800 eV cutoff): 3.4 min on 16 vCPUs (Intel Xeon)."]}}